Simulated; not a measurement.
{"formula": "HfPt7Ge2", "space_group": "I4/mmm", "property": "relaxed structure and formation energy", "method": {"name": "r²SCAN", "program": "our DFT code", "known_error": "On alloys and other crystals with few anions or none in our tests, it missed measured formation enthalpies by 0.05 eV per atom and volumes by 1.5% on average. Its competing phases and elements may have used any of our builds. Put on one zero, their energies agreed within 0.13 meV per atom in nine of ten, but about one magnetic run in fifty ended in another state."}, "notes": ["A learned potential took the relaxation's first steps, and DFT finished it. No distortion of lower symmetry was looked for, except any that an order of spins or orbitals brings, so the crystal may be unstable against one.", "The values with spin–orbit coupling rest on a further run, with no atom moved. All the others leave it out. In our tests on six compounds, our DFT code and VASP differed by 0.01 eV per atom on average in the coupling's effect on the formation energy.", "The hull is built from a list of measured and predicted phases of these elements, in the same method. Most of those were relaxed by a learned potential and then loosely by DFT, which in a few left the potential's cell as it was.", "In our tests the cohesive energies of 22 transition metals missed by 0.4 eV per atom on average, and a compound carries its elements' errors in proportion.", "The states at the Fermi level are averaged over about 0.1 eV.", "A label such as Pt1 counts that element's sites, in the structure's order.", "The formation energy is relative to hcp Hf, fcc Pt and diamond Ge.", "Our list of phases has no other structure of this formula, so none was compared."], "structure": {"cell": {"a": 4.022, "c": 20.251}, "sites": [["Hf", "2a", 0, 0, 0], ["Pt", "2b", 0, 0, 0.5], ["Pt", "4d", 0, 0.5, 0.25], ["Pt", "8g", 0, 0.5, 0.0984], ["Ge", "4e", 0, 0, 0.3256]], "relaxed_in": "r²SCAN", "before_relaxation": {"source": "a guess, made by putting other elements into another crystal's structure, and relaxing or resizing it with learned potentials", "space_group": "I4/mmm", "cell": {"a": 4.002, "c": 20.461}, "sites": [["Hf", "2a", 0, 0, 0], ["Pt", "2b", 0, 0, 0.5], ["Pt", "4d", 0, 0.5, 0.25], ["Pt", "8g", 0, 0.5, 0.0982], ["Ge", "4e", 0, 0, 0.3254]]}}, "values": {"formation_energy_eV_per_atom": -0.74, "energy_above_hull_meV_per_atom": 17, "cohesive_energy_eV_per_atom": 6.13, "band_gap_eV": 0.0, "states_at_fermi_level_per_eV_per_atom": 0.25, "unenhanced_sommerfeld_coefficient_mJ_per_K2_per_mol_of_atoms": 0.58, "density_g_per_cm3": 17.13, "volume_Å3_per_atom": 16.38, "magnetic_order": "none", "formation_energy_with_spin_orbit_eV_per_atom": -0.7, "band_gap_with_spin_orbit_eV": 0.0, "states_at_fermi_level_with_spin_orbit_per_eV_per_atom": 0.26, "dimensions_of_bonding": 3, "is_polar": false, "nearest_neighbours_Å": {"Pt–Ge": 2.53, "Hf–Pt": 2.83, "Pt–Pt": 2.83}, "neighbours": {"Hf": "12 Pt (8 at 2.83 and 4 at 2.84 Å) [cuboctahedron]", "Pt1": "8 Pt at 2.83 Å and 4 Hf at 2.84 Å [cuboctahedron]", "Pt2": "4 Ge at 2.53 Å and 6 Pt (4 at 2.84 and 2 at 3.07 Å)", "Pt3": "2 Ge at 2.53 Å (105° apart), 2 Hf at 2.83 Å and 7 Pt (2 at 2.83, 4 at 2.84 and 1 at 3.07 Å)", "Ge": "8 Pt at 2.53 Å [cube]"}, "lowest_mixture_of_other_formulas": [{"formula": "HfPt5Ge", "space_group": "P4/mmm", "share_of_atoms": 0.7, "formation_energy_eV_per_atom": -0.898, "structure_is_by_analogy": true}, {"formula": "Pt2Ge", "space_group": "I4/mmm", "share_of_atoms": 0.3, "formation_energy_eV_per_atom": -0.428, "structure_is_by_analogy": true}], "energy_above_that_mixture_meV_per_atom": 17}, "notes_on_the_results": {"notes": ["The relaxed crystal is itself among the listed phases, one built by analogy with a form of TmPt₇Ge₂.", "No lower state came from starting with parallel spins.", "Its electrons could fill whole bands, but these overlap the next by at least 1.38 eV."]}, "run_times": {"relaxation_and_ground_state": ["The learned potential PET-MAD, first guess at the structure, which DFT may not use (10 atoms): 13 s on 4 vCPUs (AMD EPYC).", "Our DFT code, r²SCAN single point, 5 runs (10 atoms): from 9 s (243 k-points, light settings) to 22 s (576 k-points) on 4 vCPUs (AMD EPYC), summing to 75 s.", "Our DFT code, r²SCAN relaxation (10 atoms, 243 k-points, 5 steps): 21 s on 4 vCPUs (AMD EPYC).", "Our DFT code, r²SCAN single point with band energies (10 atoms, 256 k-points, bands at 157 k-points): 16 s on 16 vCPUs (AMD EPYC).", "Our DFT code, r²SCAN single point with density of states (10 atoms, 147 k-points, 1,176-point k-mesh for the density of states): 28 s on 4 vCPUs (AMD EPYC).", "Our DFT code, r²SCAN+SOC single point with density of states (10 atoms, 147 k-points, 1,176-point k-mesh for the density of states): 21 s on 16 vCPUs (AMD EPYC).", "Together these used 19 vCPU-minutes."]}}